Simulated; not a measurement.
{"formula": "SrCaPb", "space_group": "Pnma", "property": "refractive index and optical absorption", "method": {"name": "r²SCAN with spin–orbit coupling, by independent particles, with the shift that would give HSE06's gap without the coupling, and without excitons, local fields or phonons", "program": "dft", "known_error": "In our tests it missed 15 measured gaps of compounds of Tl, Pb or Bi by 0.4 eV on average, mostly too low, and eight refractive indices were 4% too high."}, "notes": ["Each transition is smeared by 0.1 eV, which limits how well an onset is placed.", "The remaining notes are on the crystal's structure and ground state.", "Without spin–orbit coupling, the gap in r²SCAN of a compound of Pb, Bi or Po can be far wider than the real one, as it is in PbTe and Bi₂Te₃.", "With spin–orbit coupling a gap in r²SCAN is usually too narrow, so it needn't be nearer the real one than the gap without."], "structure": {"cell": {"a": 8.515, "b": 5.21, "c": 9.663}, "sites": [["Sr", "4c", 0.0209, 0.25, 0.1819], ["Ca", "4c", 0.1487, 0.25, 0.5715], ["Pb", "4c", 0.2648, 0.25, 0.8919]], "relaxed_in": "r²SCAN", "starting_structure": "a measured one from the Crystallography Open Database"}, "values": {"refractive_index_at_long_wavelengths": 3.93, "electronic_permittivity": 15.5, "refractive_index_at_589_nm": 3.64, "refractive_index_at_589_nm_by_polarisation": {"along a": 3.66, "along b": 3.46, "along c": 3.81}, "birefringence_at_long_wavelengths": 0.057, "birefringence_at_589_nm": 0.345, "abbe_number": null, "onset_of_direct_absorption_at_1_per_μm_eV": 0.74, "onset_above_band_gap_eV": 0.28, "onset_of_direct_absorption_at_10_per_μm_eV": 1.24, "direct_absorption_at_589_nm_per_μm": 58, "efficiency_of_an_ideal_solar_cell_0.5_μm_thick_by_direct_absorption_percent": 10.8}, "ground_state": {"method": "r²SCAN", "program": "dft", "energy_above_hull_meV_per_atom": 0, "magnetic_order": "none"}, "notes_on_the_results": {"notes": ["Every transition is moved up by 0.05 eV, which without the coupling would make the least direct gap 0.64 eV, as in HSE06. The coupling narrows r²SCAN's least direct gap by 0.19 eV, to 0.41 eV, which the shift makes 0.45 eV. It narrows r²SCAN's band gap by 0.18 eV, and the same change turns the 0.64 eV in HSE06 into 0.45 eV.", "Some polarisation reaches 1 per μm at 0.69 eV, and at 1.07 eV all of them do, a spread of 0.37 eV. By axis, it is first reached at 0.81 eV along a, 0.69 eV along b and 1.07 eV along c.", "Up to 7 eV, the mean ε₂, smoothed, has a peak of 22 at 1.8 eV.", "Light of 589 nm lies above the direct gap, so the index there is the real part of a complex one, which we haven't tested and which can change fast with the wavelength. The mean index doesn't rise from 656 nm to 486, where it is 4.14 and 2.69, so it has no Abbe number.", "Sunlight (AM1.5G) offers 66.8 mA/cm² above the band gap of 0.45 eV, of which a film 500 nm thick on a mirror, with no reflection at its front, absorbs 58.7. With only the radiative loss of a perfect absorber with that gap, a film's efficiency would be 10.8%.", "Without the coupling, by the same functional and shift, absorption would reach 1 per μm at 0.86 eV, which is 0.22 eV above its band gap of 0.64 eV; the spread between polarisations would be 0.48 eV; at 589 nm the absorption would be 71 per μm and the index 3.79; a film's efficiency would be 17.7%."]}, "run_times": {"this_property": ["r²SCAN single point, 2 runs (12 atoms): 10 s (24 k-points) and 16 s (90 k-points) on 4 vCPUs (AMD EPYC).", "HSE06 single point with band energies (12 atoms, 54 k-points, bands at 8 k-points): 38 s on 32 vCPUs (AMD EPYC).", "r²SCAN+SOC single point with band energies (12 atoms, 54 k-points, with a search for the band edges over many further k-points): 21 s on 16 vCPUs (AMD EPYC).", "r²SCAN+SOC ground state and band symmetries (12 atoms, 96 k-points): 2.0 min on 16 vCPUs (AMD EPYC).", "r²SCAN+SOC single point with independent-particle optics (12 atoms, 160 k-points, 1,280-point k-mesh for the optics, 226 empty bands): 53 min on 32 vCPUs (AMD EPYC).", "r²SCAN single point with independent-particle optics (12 atoms, 160 k-points, 1,280-point k-mesh for the optics, 113 empty bands): 3.1 min on 16 vCPUs (AMD EPYC).", "r²SCAN single point with independent-particle optics (12 atoms, 90 k-points, 113 empty bands): 12 min on 4 vCPUs (AMD EPYC).", "Together these used 31 vCPU-hours."]}}